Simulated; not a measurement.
{"formula": "Rb4H2BrCl", "space_group": "P2/m", "property": "band gap", "method": {"name": "HSE06, without phonons or spin–orbit coupling, but for the values that name the coupling", "program": "dft"}, "notes": ["Coordinates of k are in the reciprocal axes of the conventional cell."], "structure": {"cell": {"a": 7.763, "b": 4.481, "c": 7.831, "beta": 109.3}, "sites": [["Rb", "2m", 0.2672, 0, 0.7812], ["Rb", "2n", 0.248, 0.5, 0.2242], ["H", "1a", 0, 0, 0], ["H", "1e", 0.5, 0.5, 0], ["Br", "1f", 0, 0.5, 0.5], ["Cl", "1g", 0.5, 0, 0.5]], "relaxed_in": "r²SCAN+rVV10", "starting_structure": "a calculated one from the Alexandria database"}, "values": {"band_gap_eV": 4.4, "gap_type": "indirect", "valence_top_at": "zone-boundary point k = (0.5, 0.5, 0)", "conduction_bottom_at": "zone-boundary point k = (0, 0, 0.5)", "least_direct_gap_eV": 4.48, "least_direct_gap_at": "zone-boundary point k = (0, 0, 0.5)", "band_gap_with_spin_orbit_eV": 4.4}, "ground_state": {"method": "r²SCAN+rVV10", "program": "dft", "energy_above_hull_meV_per_atom": 20, "band_gap_eV": 3.74, "magnetic_order": "none"}, "notes_on_the_results": {"notes": ["Spin–orbit coupling doesn't change the gap in r²SCAN on this structure, and so is taken not to change HSE06's."], "on_the_method": {"known_error": "In our tests on ten ionic halides to which it gave 4 to 6 eV, HSE06 was 1.1 to 2.6 eV narrower than the measured band gap."}}, "run_times": {"this_property": ["HSE06 single point with band energies (8 atoms, 30 k-points, bands at 7 k-points): 7 s on 16 vCPUs (AMD EPYC).", "r²SCAN single point, 2 runs (8 atoms): 7 s (36 k-points) and 14 s (144 k-points) on 4 vCPUs (Intel Xeon).", "r²SCAN single point with band energies, 2 runs (8 atoms, 36 k-points): 9 s (bands at 20 k-points) and 15 s (bands at 96 k-points) on 4 vCPUs (Intel Xeon).", "r²SCAN+SOC single point with band energies (8 atoms, 36 k-points, with a search for the band edges over many further k-points): 5 s on 16 vCPUs (Intel Xeon).", "Together these used 6.2 vCPU-minutes.", "Of these, the runs added for a study of the band edges with spin–orbit coupling (methods run: r²SCAN, r²SCAN+SOC) used 4.3 vCPU-minutes.", "A calculation may also rest on runs that weren't added for it."]}}